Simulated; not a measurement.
{"formula": "PbF2", "space_group": "Fm-3m", "property": "the electronic permittivity and Born charges in a chosen functional, on the same structure", "method": {"name": "the electrons' response, starting from the crystal as relaxed in r²SCAN", "program": "our DFT code", "settings": {"functional": "pbesol"}, "run_in": "PBEsol", "as_run": ["Our DFT code calculated the response to a field by perturbation theory in PBEsol, on the structure from r²SCAN."], "by_quantity": ["birefringence: PBEsol, on the structure from r²SCAN, of the electrons alone, at long wavelengths; in size", "electronic permittivity: PBEsol, on the structure from r²SCAN", "refractive index: PBEsol, on the structure from r²SCAN, of the electrons alone, at long wavelengths"], "in_general": "Perturbation theory in the chosen functional, with no U, gives the electrons' response to a uniform field, with local fields and exchange and correlation. The structure and magnetic order stay the ground state's, so a difference between functionals is the electrons' alone. Against about 20 crystals' measurements, the mean permittivity in PBEsol was typically 10% high, in r²SCAN 4% high and in HSE06 2% off, more at narrow gaps. Our DFT code, or in a repeat VASP, gives the permittivity and the Born charges, and our own scripts impose the crystal's symmetry and the charges' sum rule, and take square roots for the indices."}, "notes": ["Our DFT code calculated the response to a field by perturbation theory in PBEsol, on the structure from r²SCAN."], "values": {"electronic_permittivity_in_PBEsol": 3.39, "refractive_index_in_PBEsol": 1.842, "birefringence_in_PBEsol": 0}, "structure": {"cell": {"a": 5.921}, "sites": [["Pb", "4a", 0, 0, 0], ["F", "8c", 0.25, 0.25, 0.25]], "relaxed_in": "r²SCAN", "starting_structure": "a measured one from the Crystallography Open Database"}, "notes_on_the_results": {"notes": ["Electronic permittivity ε∞, with the ions held: 3.39. Well below the gap and above the vibrations, the mean gives a refractive index of 1.842.", "Born charges in e, as means over directions: Pb +3.21, F −1.60."]}, "run_times": {"this_calculation": ["Our DFT code, PBEsol single point (3 atoms, 6×6×6 k-mesh): 1 s on 4 vCPUs (Intel Xeon).", "Our DFT code, PBEsol DFPT permittivity and Born charges with their ground state (3 atoms, 6×6×6 k-mesh): 3 s on 4 vCPUs (Intel Xeon).", "Together these used 16 vCPU-seconds."]}}